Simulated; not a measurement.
{"formula": "Ca3Sc2Si3O12", "space_group": "Ia-3d", "property": "vacancy", "of": {"defect": "Ca vacancy", "charge": 0}, "method": {"name": "r²SCAN supercell, relaxed in a fixed cell", "program": "dft", "known_error": "In 25 pure metals the vacancy's energy was 0.3 eV from the measured one on average and up to 1.1 eV off, and five vacancies other than O's in compounds with a gap were 0.2 to 1.1 eV too low; no alloy or metallic compound was checked, and of magnetic compounds only two oxides, whose O vacancies were 0.3 and 0.9 eV too high."}, "notes": ["Those differ slightly, which adds to the error of any difference between the runs, and can by itself fail a check.", "It is in a supercell of 80 atoms that repeats every 10.6 Å.", "In the compound the chemical potential of Ca is at most its element's, and wherever it is lower, the vacancy costs less by as much.", "Only the neutral defect was calculated, though in a crystal with a gap a charged one may cost less.", "The remaining notes are on the crystal's structure and ground state.", "The gap in r²SCAN is typically 20 to 30% too narrow, by our tests."], "caution": "Some of these results are doubtful; see the notes after them.", "structure": {"cell": {"a": 12.242}, "sites": [["Ca", "24c", 0.125, 0, 0.25], ["Sc", "16a", 0, 0, 0], ["Si", "24d", 0.375, 0, 0.25], ["O", "96h", 0.0402, 0.0504, 0.6586]], "relaxed_in": "r²SCAN", "starting_structure": "a measured one from the Crystallography Open Database"}, "values": {"formation_energy_with_its_atom_put_in_its_element_eV": 10.71, "the_same_with_no_atom_moved_eV": 11.32, "element_as": "fcc Ca (space group Fm-3m)", "change_of_net_moment_muB": 2.0}, "ground_state": {"method": "r²SCAN", "program": "dft", "energy_above_hull_meV_per_atom": 0, "magnetic_order": "none"}, "notes_on_the_results": {"notes": ["Relaxing moves the nearest atoms: 8 O by 0.09 Å outwards on average.", "The crystal's gap in r²SCAN is 4.77 eV, and the vacancy leaves 2.0 empty states in it, about 0.4 eV above the valence band.", "Many real oxides, nitrides and halides trap a hole on one or two anions beside a cation's vacancy, and a functional without exact exchange tends to spread it. So such a vacancy's empty levels may lie much deeper in the gap, and nothing here shows that it is a shallow acceptor.", "A learned potential (PET-OMat) gave DFT its first guess, and found no other low minimum by pushing the atoms around this vacancy. Four further starting structures for DFT had a new bond between two of the vacancy's anions. Those gave no clearly lower form. Also relaxed: the same site from a starting structure with bonded anions, 0.34 eV higher (its largest move is O's 0.73 Å and its shortest new contact is O–O at 1.49 Å); the same site from a starting structure with bonded anions, 1.28 eV higher (its largest move is O's 0.50 Å and its shortest new contact is O–O at 1.59 Å)."]}, "run_times": {"this_property": ["The learned potential PET-OMat, relaxations of a supercell with a vacancy (79 atoms, 1 defect position): 80 s on 16 vCPUs (Intel Xeon).", "r²SCAN relaxation in a fixed cell, 9 runs (2×2×2 k-mesh): from 16 s (79 atoms, 7 steps) to 63 s (79 atoms, 10 steps) on 16 vCPUs, summing to 5.4 min.", "r²SCAN single point, 12 runs (79 atoms, spin-polarised): from 13 s to 60 s (both of those: 2×2×2 k-mesh) on 16 vCPUs, summing to 6.1 min.", "r²SCAN single point (80 atoms, 2×2×2 k-mesh): 14 s on 4 vCPUs (AMD EPYC).", "r²SCAN single point, 6 runs (79 atoms, 2×2×2 k-mesh, spin-polarised): 47 s to 22 min each on 16 vCPUs, summing to 62 min.", "r²SCAN single point (80 atoms, 3×3×3 k-mesh): 56 s on 4 vCPUs (Intel Xeon Platinum 8175M).", "r²SCAN single point, with its SCF unconverged (79 atoms, 2×2×2 k-mesh, spin-polarised): 9.6 min on 16 vCPUs (Intel Xeon).", "Together these used 22 vCPU-hours.", "Its runs, timed or not, include those on the perfect crystal, but not any shared ones behind its element's energy."]}}